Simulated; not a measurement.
{"formula": "Ba12Rh2Ag5", "space_group": "C2/m", "property": "relaxed structure and formation energy", "method": {"name": "r²SCAN", "program": "dft", "known_error": "On alloys and other crystals with few anions or none in our tests, it missed measured formation enthalpies by 0.05 eV per atom and volumes by 1.5% on average. Its competing phases and elements may have used any of our builds. Put on one zero, their energies agreed within 0.13 meV per atom in nine of ten, but about one magnetic run in fifty ended in another state."}, "notes": ["A learned potential took the relaxation's first steps, and DFT finished it. No distortion of lower symmetry was looked for, except any that an order of spins or orbitals brings, so the crystal may be unstable against one.", "The hull is built from a list of measured and predicted phases of these elements, in the same method. Most of those were relaxed by a learned potential and then loosely by DFT, which in a few left the potential's cell as it was.", "In our tests the cohesive energies of 22 transition metals missed by 0.4 eV per atom on average, and a compound carries its elements' errors in proportion.", "The states at the Fermi level are averaged over about 0.1 eV.", "A label such as Ba1 counts that element's sites, in the structure's order.", "The formation energy is relative to bcc Ba, fcc Rh and fcc Ag.", "Our list of phases has no other structure of this formula, so none was compared."], "structure": {"cell": {"a": 18.757, "b": 8.847, "c": 10.587, "beta": 106.31}, "sites": [["Ba", "4i", 0.0055, 0, 0.8108], ["Ba", "4i", 0.4993, 0, 0.2068], ["Ba", "8j", 0.1496, 0.2475, 0.5687], ["Ba", "8j", 0.1659, 0.2608, 0.0901], ["Rh", "4g", 0, 0.256, 0], ["Ag", "2c", 0, 0, 0.5], ["Ag", "4i", 0.3018, 0, 0.6409], ["Ag", "4i", 0.3095, 0, 0.1636]], "relaxed_in": "r²SCAN", "before_relaxation": {"source": "a calculated one from the Alexandria database", "space_group": "C2/m", "cell": {"a": 18.978, "b": 8.907, "c": 10.627, "beta": 106.3}, "sites": [["Ba", "4i", 0.0056, 0, 0.8106], ["Ba", "4i", 0.4998, 0, 0.2118], ["Ba", "8j", 0.1484, 0.2468, 0.5673], ["Ba", "8j", 0.166, 0.2611, 0.0909], ["Rh", "4g", 0, 0.2603, 0], ["Ag", "2c", 0, 0, 0.5], ["Ag", "4i", 0.3005, 0, 0.6395], ["Ag", "4i", 0.3099, 0, 0.1644]]}}, "values": {"formation_energy_eV_per_atom": -0.196, "energy_above_hull_meV_per_atom": 44, "cohesive_energy_eV_per_atom": 2.81, "band_gap_eV": 0.0, "states_at_fermi_level_per_eV_per_atom": 0.65, "unenhanced_sommerfeld_coefficient_mJ_per_K2_per_mol_of_atoms": 1.53, "density_g_per_cm3": 4.71, "volume_Å3_per_atom": 44.37, "magnetic_order": "none", "dimensions_of_bonding": 3, "is_polar": false, "nearest_neighbours_Å": {"Ba–Rh": 2.99, "Ba–Ag": 3.26}, "neighbours": {"Ba1": "2 Rh at 3.04 Å and 1 Ag at 3.26 Å", "Ba2": "2 Rh at 3.08 Å (89° apart) and 2 Ag at 3.46 and 3.63 Å", "Ba3": "4 Ag at 3.45 to 3.52 Å and 1 Ba at 4.24 Å", "Ba4": "1 Rh at 2.99 Å, 3 Ag (1 at 3.46, 1 at 3.47 and 1 at 3.55 Å) and 7 Ba at 4.13 to 4.32 Å", "Rh": "6 Ba (2 at 2.99, 2 at 3.04 and 2 at 3.08 Å) [octahedron, angles 84 to 93°]", "Ag1": "6 Ba (2 at 3.26 and 4 at 3.47 Å) [octahedron, angles 78 to 102°]", "Ag2 and Ag3": "7 Ba at 3.45 to 3.63 Å"}, "lowest_mixture_of_other_formulas": [{"formula": "BaAg", "space_group": "Pnma", "share_of_atoms": 0.526, "formation_energy_eV_per_atom": -0.267, "structure_is_from": "the Materials Project"}, {"formula": "Ba4Rh", "space_group": "P3_121", "share_of_atoms": 0.263, "formation_energy_eV_per_atom": -0.199, "structure_is_by_analogy": true}, {"formula": "Ba3Rh", "space_group": "C2/m", "share_of_atoms": 0.21, "formation_energy_eV_per_atom": -0.224, "structure_is_by_analogy": true}], "energy_above_that_mixture_meV_per_atom": 44}, "notes_on_the_results": {"notes": ["No lower state came from starting with parallel spins."]}, "run_times": {"relaxation_and_ground_state": ["The learned potential PET-MAD, first guess at the structure, which DFT may not use (19 atoms): 10 s on 4 vCPUs (AMD EPYC).", "r²SCAN single point, 4 runs (19 atoms): from 10 s (48 k-points, light settings) to 98 s (15 k-points, spin-polarised) on 16 vCPUs (Intel Xeon), summing to 3.8 min.", "r²SCAN relaxation, 2 runs (19 atoms): 30 s (50 k-points, 5 steps) and 39 s (120 k-points, 2 steps) on 16 vCPUs (Intel Xeon).", "r²SCAN single point with band energies (19 atoms, 72 k-points, bands at 103 k-points): 53 s on 16 vCPUs (Intel Xeon).", "Together these used 94 vCPU-minutes."]}}